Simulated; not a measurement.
{"formula": "URu2Si2", "space_group": "I4/mmm", "property": "a calculation that gave no result", "of": "relaxed structure and ground state", "method": {"name": "r²SCAN-L", "program": "VASP 6.6.1", "in_general": "The crystal is relaxed with density functional theory in VASP, a plane-wave PAW code, using r²SCAN-L, a meta-GGA functional that takes the density's Laplacian in place of the orbitals' kinetic energy, with spin. DFT starts from a learned potential's guess (PET-MAD or PET-OMat) where that lies near the starting structure, and from the starting structure too where the guess goes far. A few collinear magnetic orders are tried wherever a moment survives, and the relaxation keeps the starting symmetry unless such an order lowers it. All this is at 0 K, for perfectly ordered crystals, without zero-point energy, spin–orbit coupling, a Hubbard U or long-range dispersion forces. VASP gives the energies, forces and stresses, and our own optimiser moves the atoms and the cell, with the stress corrected for the finite cutoff. With moments it converges badly in VASP at these settings. In our tests on 16 small magnets a tenth of its runs failed, and only four crystals had a result after four or more hours on 16 CPUs. Four elements that it doesn't take here converged in it to energies that seem too low by over 0.1 eV per atom, and a compound could do the same."}, "notes": ["Its times may leave out other runs that it had begun."], "structure": {"relaxed_in": null, "starting_structure": "a measured one from the Crystallography Open Database", "before_relaxation": {"space_group": "I4/mmm", "cell": {"a": 4.13, "c": 9.6}, "sites": [["U", "2a", 0, 0, 0], ["Ru", "4d", 0, 0.5, 0.25], ["Si", "4e", 0, 0, 0.371]]}}, "notes_on_the_results": {"notes": ["The electrons did not reach self-consistency."]}, "run_times": {"this_calculation": ["VASP, r²SCAN-L single point (5 atoms, 75 k-points, spin-polarised, light settings): 6.6 min on 4 vCPUs (Intel Xeon).", "The learned potential PET-OMat, finite-difference Hessian to precondition DFT's relaxation (5 atoms): 13 s on 4 vCPUs (AMD EPYC).", "VASP, r²SCAN-L relaxation, with its SCF unconverged, 2 runs (5 atoms, 245 k-points, spin-polarised): 27 to 29 min each on 16 vCPUs (AMD EPYC).", "VASP, check of an input that wasn't run, unfinished: 2 s on 16 vCPUs (AMD EPYC).", "Together these used 15 vCPU-hours."]}}